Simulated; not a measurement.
{"property": "hyperfine couplings of a paramagnetic defect, as ESR and ENDOR would see them", "host": "wurtzite ZnO", "formula": "ZnO", "defect": "Mg on a site of Zn next to Sn on a site of Zn", "symbol": "Mg_Zn–Sn_Zn", "charge": 1, "spin_S": "1/2", "method": "Every coupling is calculated by DFT, and not measured, in the plane-wave PAW program VASP 6.6.1 (a patched build), with the tensors as in Szász, Hornos, Marsman and Gali (Phys. Rev. B 88, 075202). Each is under its method's name: the screened hybrid HSE06; DD-PBE0, an unscreened hybrid with a share of 1/ε∞ = 0.229 of exact exchange (with ε∞ from r²SCAN in our DFT code); the meta-GGA r²SCAN; or the GGA PBEsol. With less exact exchange a trapped carrier tends to spread further. The cell has 140 sites, on r²SCAN's lattice from our DFT code, with one mean-value k-point, a cutoff of 405 eV and the PAW files Mg_pv, O, Sn_d_GW and Zn_GW. The starting structure and the spin came from an earlier search over sites, shapes and spins, in r²SCAN and HSE06 in our DFT code. HSE06 relaxed it at that spin, aiming at forces under 0.05 eV/Å. Each method was then made self-consistent at that one structure and spin, from HSE06's orbitals. To show the one k-point's error, which is probably smaller in the hybrids, PBEsol was also run on a 2×2×2 Monkhorst–Pack mesh. The contact term includes VASP's perturbative term for the core's polarisation at O, which VASP finds with a GGA's potential in every method. It leaves out the frozen core's polarisation at Mg, Sn and Zn. The calculation is scalar-relativistic, with no spin–orbit coupling, and so has no g shift and no orbital term. It has no vibrations either. Nuclear spins, moments and abundances are from EasySpin's table, after Stone (IAEA INDC(NDS)-0658 and 0650). For Zn the quadrupole moment is from Stone's later table (INDC(NDS)-0833).", "lab_check": "For nuclei other than transition-metal guests' own, the method passed its check against 73 measured couplings of 45 centres: HSE06's median error in a coupling's size was 7%, with 65 within 30%. DD-PBE0's was 7%, r²SCAN's 10% and PBEsol's 19%. HSE06's median error in 16 measured quadrupole couplings' sizes was 8%, and 58 of 71 centres had the point group of their source's model. Signs weren't checked, and many of the measured values were read from abstracts or from others' tables. Another 8 measured centres have no finished calculation.", "known_error": "In tests in HSE06 on a few centres, the largest coupling of the atom with the most spin changed by up to 7% in a cell twice as large (5 centres, in SiC, AlN, Si₃N₄ and HfO₂), by up to 3% with a higher cutoff and finer grids (9 centres), and by under 1% when relaxed further (10). In the first two of those tests, weaker couplings changed by up to 11% and 6%. All of those were at the Γ point. For five more centres in smaller cells of InGaZnO₄, In₂O₃ and ZnO, three of them at a mean-value point, the higher cutoff and finer grids changed none by over 4%. In narrower gaps the spin reaches further, and the errors are larger: for Se⁺ in Si, in PBEsol, 512 sites on a mesh changed the nearest Si's coupling by about 20%, and a weaker one by over a factor of two. Each PAW file was tested on a few small radicals or free ions, against all-electron X2C in PySCF in the same functional, with the coupling's operator by our own code. Each isotope below has VASP's error in a for the worst test with s-like spin, and for the worst with pure p or d spin, whose a comes from polarisation alone, where there was such a test. Those errors are percentages of the all-electron HSE06 value, and a positive one lies on the side away from zero. With p or d spin, much of r²SCAN's and PBEsol's difference from HSE06 in a is this error in the core's treatment, so b and the atoms' spins compare the functionals more fairly. The field gradients weren't tested in that way. Quadrupole couplings of B, Zn, Ga, Ge and In may be somewhat off. Searching 61 defects again, with three times the random moves, found a lower state at 7 of their 183 stable charges (4%).", "definitions": "Couplings are for H = S·A·I, with the state's whole spin S, and include the sign of the isotope's magnetic moment. The isotropic part a is the contact term. The axial part b is half of the dipolar principal value of largest size, so an axial tensor has a + 2b along its axis and a − b across it. At g = 2, 28.0 MHz splits a line by 1 mT. Vzz is the electric field gradient's principal value of largest size, and η is |Vxx − Vyy|/|Vzz|. In the methods other than HSE06, b and Vzz are from the principal values whose axes lie nearest to HSE06's. An atom's spin is the net spin, in electrons, of all the space that is nearer to it than to any other atom, so a vacancy's is shared among its neighbours. The parts by angular momentum are those within its PAW sphere, which misses much of a diffuse orbital and can take in some of a neighbour's. Places are in Å from the defect's middle. They and the axes are in the Cartesian frame of the primitive cell below. A small v is a vacancy.", "notes": ["In HSE06 14% of the net spin lies on the half of the cell's atoms that are furthest from the defect and from its main spins, so its couplings probably depend on the cell's size.", "In PBEsol on the mesh a level is partly filled, or a filled one lies above an empty one, so there the state isn't a gapped ground state at this spin."], "structure_in_HSE06": {"in_words": "One Mg lies on a 4-fold site of Zn, with 4 O at 1.94 to 2.02 Å. One Sn lies on a 4-fold site of Zn, with 4 O at 2.02 to 2.03 Å. Those two atoms are 3.30 Å apart.", "atoms_as_element_x_y_z_spin": ["Mg 0.00 -0.95 -1.35 0.01", "Sn 0.00 0.95 1.35 0.19", "O 1.63 -1.86 -1.88 0.00", "O -1.63 -1.86 -1.88 0.00", "O 0.00 0.94 -1.83 0.01", "O -1.66 1.91 0.70 0.08", "O 1.66 1.91 0.70 0.08", "O 0.00 -0.95 0.67 0.08", "O 0.00 0.95 3.37 0.08"]}, "spin_on_all_atoms_by_element": {"HSE06": {"Mg": 0.01, "O": 0.58, "Sn": 0.19, "Zn": 0.23}, "DD-PBE0": {"Mg": 0.01, "O": 0.58, "Sn": 0.18, "Zn": 0.23}, "r²SCAN": {"Mg": 0.01, "O": 0.6, "Sn": 0.14, "Zn": 0.25}, "PBEsol": {"Mg": 0.01, "O": 0.61, "Sn": 0.11, "Zn": 0.27}, "PBEsol on the mesh": {"Mg": 0.01, "O": 0.61, "Sn": 0.12, "Zn": 0.27}}, "isotopes": {"¹¹⁹Sn": {"I": "1/2", "γ/2π_MHz/T": -15.966, "natural_abundance_percent": 8.59, "tests_on_radicals": {"with s-like spin": {"all_electron_a_in_HSE06_MHz": -4108, "VASP's_error_percent": {"HSE06": -2, "r²SCAN": -3, "PBEsol": 4}}, "with pure p spin": {"all_electron_a_in_HSE06_MHz": -1134, "VASP's_error_percent": {"HSE06": -9, "r²SCAN": -22, "PBEsol": 8}}, "VASP's_error_in_b_in_HSE06_percent": 0}}, "²⁵Mg": {"I": "5/2", "γ/2π_MHz/T": -2.608, "Q_barn": 0.199, "natural_abundance_percent": 10.0, "tests_on_radicals": {"with s-like spin": {"all_electron_a_in_HSE06_MHz": -177, "VASP's_error_percent": {"HSE06": 0, "r²SCAN": -6, "PBEsol": 0}}, "VASP's_error_in_b_in_HSE06_percent": 1}}, "¹⁷O": {"I": "5/2", "γ/2π_MHz/T": -5.774, "Q_barn": -0.0256, "natural_abundance_percent": 0.038, "tests_on_radicals": {"with s-like spin": {"all_electron_a_in_HSE06_MHz": -275, "VASP's_error_percent": {"HSE06": 3, "r²SCAN": 15, "PBEsol": 6}}, "with pure p spin": {"all_electron_a_in_HSE06_MHz": -58.8, "VASP's_error_percent": {"HSE06": 5, "r²SCAN": 69, "PBEsol": 19}}, "VASP's_error_in_b_in_HSE06_percent": 2}}, "⁶⁷Zn": {"I": "5/2", "γ/2π_MHz/T": 2.669, "Q_barn": 0.122, "natural_abundance_percent": 4.1, "tests_on_radicals": {"with s-like spin": {"all_electron_a_in_HSE06_MHz": 577, "VASP's_error_percent": {"HSE06": -2, "r²SCAN": -1, "PBEsol": 0}}, "VASP's_error_in_b_in_HSE06_percent": 3}}}, "about_the_shells": "No symmetry was imposed on the runs. The approximate point group has those of the crystal's operations that keep the nearby atoms within 0.07 Å (0.2 Å in a flexible network, if its bonds match), and the main spins and their couplings within 15%, in HSE06 or on a mesh if one was run. Spins and tensors are averaged over it, since the supercell and its k-point often have less symmetry than the defect. Where they split like nuclei by more than that, the group found is too low. A shell is the nuclei of one element that lie about as far from the defect's middle and whose principal values match within about 5% of the largest, by symmetry or by chance. Its values are their mean, and its place, neighbours and axis are those of one of them. Only the defect's own atoms, those with the most spin and the most strongly coupled are given, and none that lies nearly as close to the defect's image in the next cell. The values are for one frozen structure, whose spin can be gathered on fewer atoms than ESR finds. A real centre that hops or tunnels between like distortions shows their average, and one on another of the host's sites may differ.", "approximate_point_group": "Cs", "shells": [{"nucleus": "¹¹⁹Sn", "count": 1, "role": "the defect's own and the one with the most spin in HSE06", "place_Å": "0.00 0.95 1.35", "neighbours": "4 O at 2.02 to 2.03 Å", "spin_on_each_atom": {"HSE06": 0.188, "DD-PBE0": 0.183, "r²SCAN": 0.145, "PBEsol": 0.115, "PBEsol on the mesh": 0.12}, "spin_in_its_sphere_in_HSE06": {"s": 0.196, "p": -0.012, "d": -0.002, "f": 0.024}, "isotropic_a_MHz": {"HSE06": -9440, "DD-PBE0": -9223, "r²SCAN": -7801, "PBEsol": -5641, "PBEsol on the mesh": -5940}, "axial_b_MHz": {"HSE06": -0.29, "DD-PBE0": -0.28, "r²SCAN": -0.11, "PBEsol": -0.05, "PBEsol on the mesh": 0.02}, "principal_values_in_HSE06_MHz": [-9440, -9439, -9439]}, {"nucleus": "²⁵Mg", "count": 1, "role": "the defect's own", "place_Å": "0.00 -0.95 -1.35", "from_the_nearest_atom_with_the_most_spin_Å": 3.3, "neighbours": "4 O at 1.94 to 2.02 Å", "spin_on_each_atom": {"HSE06": 0.006, "DD-PBE0": 0.006, "r²SCAN": 0.005, "PBEsol": 0.005, "PBEsol on the mesh": 0.005}, "spin_in_its_sphere_in_HSE06": {"s": 0.001}, "isotropic_a_MHz": {"HSE06": -2.92, "DD-PBE0": -2.92, "r²SCAN": -2.45, "PBEsol": -2.39, "PBEsol on the mesh": -2.36}, "axial_b_MHz": {"HSE06": -0.09, "DD-PBE0": -0.09, "r²SCAN": -0.07, "PBEsol": -0.05, "PBEsol on the mesh": -0.05}, "principal_values_in_HSE06_MHz": [-3.1, -2.85, -2.8], "axis_of_b_in_HSE06": "0.00 0.06 1.00", "quadrupole_coupling_eQVzz/h_MHz": {"HSE06": 7.87, "DD-PBE0": 7.8, "r²SCAN": 8.04, "PBEsol": 7.54, "PBEsol on the mesh": 7.51}, "η_in_HSE06": 0.39}, {"nucleus": "¹⁷O", "count": 1, "place_Å": "0.00 0.95 3.37", "from_the_nearest_atom_with_the_most_spin_Å": 2.03, "neighbours": "1 Sn at 2.03 Å and 3 Zn at 2.04 Å", "spin_on_each_atom": {"HSE06": 0.084, "DD-PBE0": 0.082, "r²SCAN": 0.067, "PBEsol": 0.057, "PBEsol on the mesh": 0.06}, "spin_in_its_sphere_in_HSE06": {"s": 0.016, "p": 0.044}, "isotropic_a_MHz": {"HSE06": -151, "DD-PBE0": -148, "r²SCAN": -117, "PBEsol": -91.6, "PBEsol on the mesh": -94.4}, "core's_part_of_a_in_HSE06_MHz": 4.77, "axial_b_MHz": {"HSE06": -10.4, "DD-PBE0": -10.3, "r²SCAN": -7.95, "PBEsol": -6.44, "PBEsol on the mesh": -6.88}, "principal_values_in_HSE06_MHz": [-172, -141, -141], "axis_of_b_in_HSE06": "0.00 -0.01 1.00", "quadrupole_coupling_eQVzz/h_MHz": {"HSE06": -2.58, "DD-PBE0": -2.6, "r²SCAN": -2.8, "PBEsol": -2.89, "PBEsol on the mesh": -2.82}, "η_in_HSE06": 0.02}, {"nucleus": "¹⁷O", "count": 2, "place_Å": "-1.66 1.91 0.70", "from_the_nearest_atom_with_the_most_spin_Å": 2.02, "neighbours": "1 Sn at 2.02 Å and 3 Zn at 2.04 to 2.05 Å", "spin_on_each_atom": {"HSE06": 0.081, "DD-PBE0": 0.08, "r²SCAN": 0.065, "PBEsol": 0.056, "PBEsol on the mesh": 0.058}, "spin_in_its_sphere_in_HSE06": {"s": 0.015, "p": 0.045}, "isotropic_a_MHz": {"HSE06": -140, "DD-PBE0": -138, "r²SCAN": -109, "PBEsol": -84.9, "PBEsol on the mesh": -88.6}, "core's_part_of_a_in_HSE06_MHz": 5.2, "axial_b_MHz": {"HSE06": -10.6, "DD-PBE0": -10.5, "r²SCAN": -8.19, "PBEsol": -6.79, "PBEsol on the mesh": -7.01}, "principal_values_in_HSE06_MHz": [-162, -130, -129], "axis_of_b_in_HSE06": "0.81 -0.45 0.38", "quadrupole_coupling_eQVzz/h_MHz": {"HSE06": -2.64, "DD-PBE0": -2.65, "r²SCAN": -2.84, "PBEsol": -2.92, "PBEsol on the mesh": -2.86}, "η_in_HSE06": 0.13}, {"nucleus": "¹⁷O", "count": 1, "place_Å": "0.00 -0.95 0.67", "from_the_nearest_atom_with_the_most_spin_Å": 2.02, "neighbours": "1 Mg at 2.02 Å, 1 Sn at 2.02 Å and 2 Zn at 2.05 Å", "spin_on_each_atom": {"HSE06": 0.08, "DD-PBE0": 0.079, "r²SCAN": 0.065, "PBEsol": 0.055, "PBEsol on the mesh": 0.058}, "spin_in_its_sphere_in_HSE06": {"s": 0.015, "p": 0.047}, "isotropic_a_MHz": {"HSE06": -135, "DD-PBE0": -132, "r²SCAN": -106, "PBEsol": -82.5, "PBEsol on the mesh": -85.3}, "core's_part_of_a_in_HSE06_MHz": 5.52, "axial_b_MHz": {"HSE06": -10.7, "DD-PBE0": -10.5, "r²SCAN": -8.08, "PBEsol": -6.53, "PBEsol on the mesh": -7.06}, "principal_values_in_HSE06_MHz": [-156, -124, -124], "axis_of_b_in_HSE06": "0.00 0.89 0.46", "quadrupole_coupling_eQVzz/h_MHz": {"HSE06": -3.16, "DD-PBE0": -3.17, "r²SCAN": -3.35, "PBEsol": -3.44, "PBEsol on the mesh": -3.39}, "η_in_HSE06": 0.72}, {"nucleus": "¹⁷O", "count": 1, "place_Å": "0.00 0.94 -1.83", "from_the_nearest_atom_with_the_most_spin_Å": 3.18, "neighbours": "1 Mg at 1.96 Å and 3 Zn at 1.97 to 2.02 Å", "spin_on_each_atom": {"HSE06": 0.013, "DD-PBE0": 0.013, "r²SCAN": 0.012, "PBEsol": 0.012, "PBEsol on the mesh": 0.013}, "spin_in_its_sphere_in_HSE06": {"s": 0.003, "p": 0.005}, "isotropic_a_MHz": {"HSE06": -24.2, "DD-PBE0": -24.2, "r²SCAN": -21.7, "PBEsol": -19.0, "PBEsol on the mesh": -18.7}, "core's_part_of_a_in_HSE06_MHz": 0.32, "axial_b_MHz": {"HSE06": -1.22, "DD-PBE0": -1.23, "r²SCAN": -1.1, "PBEsol": -1.0, "PBEsol on the mesh": -1.16}, "principal_values_in_HSE06_MHz": [-26.6, -23.0, -23.0], "axis_of_b_in_HSE06": "0.00 0.16 0.99", "quadrupole_coupling_eQVzz/h_MHz": {"HSE06": 1.95, "DD-PBE0": 1.97, "r²SCAN": 2.06, "PBEsol": 2.12, "PBEsol on the mesh": 2.1}, "η_in_HSE06": 0.24}, {"nucleus": "¹⁷O", "count": 1, "place_Å": "0.00 4.69 0.73", "from_the_nearest_atom_with_the_most_spin_Å": 3.79, "neighbours": "4 Zn at 1.96 to 1.99 Å", "spin_on_each_atom": {"HSE06": 0.008, "DD-PBE0": 0.008, "r²SCAN": 0.008, "PBEsol": 0.008, "PBEsol on the mesh": 0.009}, "spin_in_its_sphere_in_HSE06": {"s": 0.002, "p": 0.003}, "isotropic_a_MHz": {"HSE06": -18.9, "DD-PBE0": -19.1, "r²SCAN": -18.5, "PBEsol": -17.0, "PBEsol on the mesh": -16.6}, "core's_part_of_a_in_HSE06_MHz": 0.06, "axial_b_MHz": {"HSE06": -0.79, "DD-PBE0": -0.79, "r²SCAN": -0.71, "PBEsol": -0.59, "PBEsol on the mesh": -0.78}, "principal_values_in_HSE06_MHz": [-20.5, -18.1, -18.1], "axis_of_b_in_HSE06": "0.00 0.98 -0.22", "quadrupole_coupling_eQVzz/h_MHz": {"HSE06": -0.35, "DD-PBE0": -0.35, "r²SCAN": -0.35, "PBEsol": -0.35, "PBEsol on the mesh": -0.34}, "η_in_HSE06": 0.22}, {"nucleus": "⁶⁷Zn", "count": 2, "place_Å": "1.64 3.84 1.37", "from_the_nearest_atom_with_the_most_spin_Å": 3.31, "neighbours": "4 O at 1.94 to 2.04 Å", "spin_on_each_atom": {"HSE06": 0.012, "DD-PBE0": 0.012, "r²SCAN": 0.01, "PBEsol": 0.01, "PBEsol on the mesh": 0.01}, "spin_in_its_sphere_in_HSE06": {"s": 0.004, "p": 0.001}, "isotropic_a_MHz": {"HSE06": 18.3, "DD-PBE0": 18.4, "r²SCAN": 17.9, "PBEsol": 15.3, "PBEsol on the mesh": 15.5}, "axial_b_MHz": {"HSE06": 0.26, "DD-PBE0": 0.26, "r²SCAN": 0.2, "PBEsol": 0.18, "PBEsol on the mesh": 0.2}, "principal_values_in_HSE06_MHz": [18.8, 18.1, 18.0], "axis_of_b_in_HSE06": "0.03 0.95 0.29", "quadrupole_coupling_eQVzz/h_MHz": {"HSE06": 11.4, "DD-PBE0": 11.4, "r²SCAN": 11.5, "PBEsol": 11.6, "PBEsol on the mesh": 11.5}, "η_in_HSE06": 0.36}], "agreement_between_methods": {"about": "Each is against HSE06. The overlap is 1 − Σ|s − s′|/Σ(|s| + |s′|) over all atoms, and is 1 where their spins are the same. The counts and the mean are over the shells above that have a principal value of 5 MHz or more in HSE06, and the mean is of the changes' sizes, in the principal value whose axis lies nearest to that of HSE06's largest. DD-PBE0 has nearly HSE06's share of exact exchange in this host, so their agreement is little test.", "DD-PBE0": {"overlap_of_the_atoms'_spins": 0.99, "shells_with_the_same_sign_of_a": "7 of 7", "same_strongest_shell": true, "mean_change_in_the_largest_principal_value_percent": 1}, "r²SCAN": {"overlap_of_the_atoms'_spins": 0.88, "shells_with_the_same_sign_of_a": "7 of 7", "same_strongest_shell": true, "mean_change_in_the_largest_principal_value_percent": 14}, "PBEsol": {"overlap_of_the_atoms'_spins": 0.8, "shells_with_the_same_sign_of_a": "7 of 7", "same_strongest_shell": true, "mean_change_in_the_largest_principal_value_percent": 30}}, "host_crystal": {"space_group": "P6_3mc", "primitive_cell_Å": ["3.2354 0.0000 0.0000", "-1.6177 2.8020 0.0000", "0.0000 0.0000 5.2115"], "supercell_matrix": [[2, 4, -1], [1, -3, -1], [-4, -3, -1]], "nearest_image_Å": 12.4}, "run_times": ["a rough start in PBEsol or PBEsol+U, an HSE06 relaxation, and the couplings in HSE06 and then in the three other methods, and in PBEsol on a mesh, in VASP (140 atoms): 7,233 s on 32 vCPUs (AMD EPYC)."]}